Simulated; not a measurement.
{"formula": "Bi", "space_group": "R-3m", "property": "sound speeds, the Debye temperature, and rough estimates of the thermal conductivity", "method": {"name": "Christoffel's equation for sound, starting from the crystal as relaxed in optB88-vdW", "program": "VASP 6.6.1", "run_in": "optB88-vdW", "by_quantity": ["Debye temperature, longitudinal speed of sound, transverse speed of sound: optB88-vdW, from the elastic constants"], "in_general": "The elastic constants, from strained cells in the ground state's own method, give the speeds and the Debye temperature. Cahill's model gives the conductivity of a glass, and Slack's formula a rough one for the crystal, with no scattering calculated and the anharmonicity guessed from Poisson's ratio. In our test on 51 measured crystals, with r²SCAN's elastic constants, Slack's was typically off by a factor of 2.6, either way. The ground state's own program gives the stresses. Our own scripts fit the elastic constants to them, and apply the published formulas."}, "values": {"longitudinal_sound_speed_of_a_polycrystal_in_km/s": 2.36, "shear_sound_speed_of_a_polycrystal_in_km/s": 1.25, "Debye_mean_of_the_sound_speeds_in_km/s": 1.34, "highest_sound_speed_in_any_direction_in_km/s": 2.84, "lowest_sound_speed_in_any_direction_in_km/s": 0.93, "acoustic_impedance_of_a_polycrystal_in_MRayl": 22.4, "Debye_temperature_from_the_elastic_constants_in_K": 120, "least_lattice_thermal_conductivity_at_300_K_by_Cahill's_model_in_W/(m_K)": 0.24, "lattice_thermal_conductivity_at_300_K_by_Slack's_formula_in_W/(m_K)": 2.4}, "structure": {"cell": {"a": 4.587, "c": 12.017}, "sites": [["Bi", "6c", 0, 0, 0.2342]], "relaxed_in": "optB88-vdW", "starting_structure": "a measured one from the Crystallography Open Database"}, "notes_on_the_results": {"notes": ["Sound, from the elastic constants by VASP's optB88-vdW: in a polycrystal 2.36 km/s lengthwise and 1.25 in shear, from a bulk modulus of 33.1 GPa, a shear modulus of 14.8 GPa and a density of 9.51 g/cm³. Its acoustic impedance is 22.4 MRayl.", "The three waves' speeds in km/s are 2.75, 1.74 and 0.93 along a; 1.92, 1.15 and 1.15 along c. Over all directions they range from 0.93 to 2.84.", "Debye temperature: 120 K, from a mean speed of 1.34 km/s, which is over the single crystal's directions and weights the slowest waves most.", "Cahill's model gives 0.24 W/(m K) at 300 K for the conductivity that its lattice would have as a glass, which is roughly the least that it could have.", "Slack's formula gives 2.4 W/(m K) at 300 K, for 2 atoms in the primitive cell and a Grüneisen parameter of 1.80, which is only guessed from Poisson's ratio, 0.30. No scattering of phonons was calculated."]}, "run_times": {"this_calculation": ["The learned potential PET-OMat, finite-difference Hessian to precondition DFT's relaxation, 4 runs (2 atoms): 8 to 10 s each on 4 vCPUs, summing to 35 s.", "VASP, optB88-vdW relaxation in a fixed cell for the elastic constants, 4 runs (2 atoms, 18×18×18 k-mesh, 3 steps): 5.9 to 6.8 min each on 16 vCPUs (AMD EPYC), summing to 25 min.", "Together these used 6.7 vCPU-hours."]}}